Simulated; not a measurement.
{"formula": "RhVO4", "space_group": "I4_1md", "property": "second-order optical susceptibility", "method": {"name": "r²SCAN perturbation theory to third order, for the electrons at low frequency with the ions held", "program": "The DFT code, with our own scripts for the figures over directions", "known_error": "The error of these figures isn't known, since our tests against measurement counted no such run."}, "notes": ["The response has local fields but no excitons, and keeps r²SCAN's own gap, which is about 0.5 eV on its k-mesh, though a mesh can miss the band edges."], "caution": "Some of these results are doubtful; see the notes after them.", "structure": {"cell": {"a": 6.483, "c": 5.781}, "sites": [["Rh", "4a", 0, 0, 0], ["V", "4a", 0, 0, 0.5186], ["O", "8b", 0, 0.3096, 0.5218], ["O", "8b", 0, 0.299, 0.9826]], "relaxed_in": "r²SCAN", "starting_structure": "a calculated one from the Alexandria database"}, "values": {"powder_d_pm_per_V": null, "largest_d_with_pump_and_harmonic_polarised_alike_pm_per_V": null}, "ground_state": {"method": "r²SCAN", "program": "dft", "energy_above_hull_meV_per_atom": 24, "magnetic_order": "none"}, "notes_on_the_results": {"notes": ["This run failed a check, so its figures are only in these notes, as calculated, and aren't given as values. In r²SCAN the least direct gap is only 0.40 eV, under our limit of 0.7 eV, below which a response of third order depends strongly on the gap, and may not be converged.", "d = χ⁽²⁾/2 in pm/V, with x, y and z along a, b and c: d₃₃ = −249, d₃₁ = +202, and symmetry gives the rest.", "Kurtz and Perry's root mean square over orientations, as for a powder, is 195 pm/V. With the pump and its harmonic polarised alike, d reaches 249 pm/V, along c.", "The electrons' refractive index at low frequency is 3.865 for light polarised across c and 4.106 along it. Miller's ratio, the powder's d over the cube of the mean susceptibility of 14.6, is 0.063 pm/V. The run bounds its own numerical error at 0.60 pm/V in an entry of d.", "A vibration at Γ is imaginary, at 148i cm⁻¹, so in r²SCAN the crystal would distort, unless zero-point motion or heat holds it. The values are for the structure as it stands.", "The remaining notes are on the crystal's structure and ground state.", "The crystal lies 24 meV per atom above another structure of this formula, one from our own calculations in space group Cmcm.", "In r²SCAN, a gap as narrow as this crystal's is often half the real one, or less."]}, "run_times": {"this_property": ["r²SCAN DFPT Raman tensors and χ⁽²⁾ with their ground state (12 atoms, 5×5×5 k-mesh, 9×9×9 k-mesh for the density and further k-points of its own for the field's response): 2.9 min on 16 vCPUs (AMD EPYC)."]}}